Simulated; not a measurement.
{"formula": "Ni2MnSbO6", "space_group": "P1", "property": "electric field gradients and quadrupole couplings", "method": {"name": "r²SCAN+U (U = 2.4 eV on Ni and 1.7 eV on Mn)", "program": "our DFT code", "known_error": "In our tests on 74 crystals, none a known magnet or with a U, 83 quadrupole couplings lay typically 10% from the measured ones, but small ones can be far off, and in four salts with nearly degenerate d orbitals Fe's Mössbauer splittings were mostly 1.6 to 3 times too large."}, "notes": ["The gradients are for atoms at rest. Vzz is the tensor's principal value of largest size. A coupling is the size of eQVzz/h, for the isotope's tabulated quadrupole moment Q (Stone, IAEA, INDC(NDS)-0833, 2021). A site's number counts its element's sites in the structure's order.", "Spin–orbit coupling is left out, which can move the gradients at and beside Sb. In our tests it moved some heavy elements' by next to nothing, and Bi's in Bi₂Se₃ by over half.", "The gradients are those of the magnetic state, whose order, uneven filling of the orbitals or slight distortion can give a site a gradient or an asymmetry that the structure's symmetry forbids. Where it makes a site's atoms differ, the largest is given. An NQR line leaves out the hyperfine field of that order, which would split it.", "The remaining notes are on the crystal's structure and ground state.", "In our tests on oxides, the gap in r²SCAN with a U missed measured ones by 0.5 eV on average, and was about as often too wide as too narrow.", "r²SCAN+U can choose the wrong magnetic order, or give one to a crystal that really has none."], "caution": "Some of these results are doubtful; see the notes after them.", "structure": {"cell": {"a": 5.043, "b": 5.126, "c": 5.401, "alpha": 62.68, "beta": 89.71, "gamma": 61.68}, "sites": [["Ni", "1a", 0, 0, 0], ["Ni", "1a", 0.4916, 0.0123, 0.4902], ["Mn", "1a", 0.2902, 0.4225, 0.884], ["Sb", "1a", 0.7953, 0.4123, 0.3935], ["O", "1a", 0.0828, 0.2347, 0.1799], ["O", "1a", 0.1891, 0.2351, 0.6849], ["O", "1a", 0.4075, 0.5149, 0.177], ["O", "1a", 0.5758, 0.5197, 0.6834], ["O", "1a", 0.7077, 0.8798, 0.2036], ["O", "1a", 0.8881, 0.9364, 0.6721]], "relaxed_in": "r²SCAN+U (U = 2.4 eV on Ni and 1.7 eV on Mn)", "starting_structure": "a calculated one from the Alexandria database"}, "values": {"sites": {"Ni1": {"Vzz_1e21_V_per_m2": 4.34, "asymmetry": 0.12, "isotope": "61Ni", "quadrupole_coupling_size_MHz": 17.0, "highest_NQR_line_MHz": 8.53}, "Ni2": {"Vzz_1e21_V_per_m2": 2.32, "asymmetry": 0.16, "isotope": "61Ni", "quadrupole_coupling_size_MHz": 9.1, "highest_NQR_line_MHz": 4.57}, "Mn": {"Vzz_1e21_V_per_m2": -5.35, "asymmetry": 0.16, "isotope": "55Mn", "quadrupole_coupling_size_MHz": 42.7, "highest_NQR_line_MHz": 12.7}, "Sb": {"Vzz_1e21_V_per_m2": -9.86, "asymmetry": 0.1, "Vzz_axis": "towards a neighbouring O", "isotope": "121Sb", "quadrupole_coupling_size_MHz": 129, "highest_NQR_line_MHz": 38.8}, "O1": {"Vzz_1e21_V_per_m2": 7.68, "asymmetry": 0.37, "isotope": "17O", "quadrupole_coupling_size_MHz": 4.76, "highest_NQR_line_MHz": 1.39}, "O2": {"Vzz_1e21_V_per_m2": 6.27, "asymmetry": 0.57, "isotope": "17O", "quadrupole_coupling_size_MHz": 3.88, "highest_NQR_line_MHz": 1.1}, "O3": {"Vzz_1e21_V_per_m2": 8.24, "asymmetry": 0.62, "isotope": "17O", "quadrupole_coupling_size_MHz": 5.1, "highest_NQR_line_MHz": 1.44}, "O4": {"Vzz_1e21_V_per_m2": 6.7, "asymmetry": 0.7, "isotope": "17O", "quadrupole_coupling_size_MHz": 4.15, "highest_NQR_line_MHz": 1.15}, "O5": {"Vzz_1e21_V_per_m2": 9.1, "asymmetry": 0.79, "isotope": "17O", "quadrupole_coupling_size_MHz": 5.63, "highest_NQR_line_MHz": 1.54}, "O6": {"Vzz_1e21_V_per_m2": 7.07, "asymmetry": 0.94, "isotope": "17O", "quadrupole_coupling_size_MHz": 4.38, "highest_NQR_line_MHz": 1.17}}}, "ground_state": {"method": "r²SCAN+U", "program": "our DFT code", "energy_above_hull_meV_per_atom": 34, "magnetic_order": "ferrimagnetic"}, "notes_on_the_results": {"notes": ["By Löwdin's projections, Sb's p orbital along the axis of Vzz holds 0.60 electrons, and the two across it 0.60 each on average. These counts move charge from anions to cations, so they compare only between sites with like neighbours, and to about 0.03 electron. In our tests an imbalance of under 0.2 electron followed the gradient poorly.", "The gradient at Ni1 and Ni2 is less sure than the known error says. In our repeats of gradients over 0.3 × 10²¹ V/m² that passed our other checks, our DFT code's and VASP's sizes differed by over a quarter at 17 of 48 sites of Ni and 12 of 44 of Ir, against 4% of all others.", "Where the asymmetry is near 1, Vzz's sign and axis say little.", "The remaining notes are on the crystal's structure and ground state.", "The electrons with a U may settle in several states, and this is the lowest that a search found in this cell."]}, "run_times": {"this_property": ["Our DFT code, r²SCAN+U single point with electric field gradients (10 atoms, 392 k-points, spin-polarised): 44 s on 16 vCPUs (AMD EPYC).", "Our DFT code, r²SCAN+U single point (10 atoms, 392 k-points, spin-polarised): 61 s on 16 vCPUs (AMD EPYC).", "Together these used 28 vCPU-minutes."]}}